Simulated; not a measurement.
{"formula": "MgVNi2", "space_group": "P4/mmm", "property": "plasma frequency and Fermi velocity", "method": {"name": "r²SCAN", "program": "The DFT code and BoltzTraP2 26.3.1", "known_error": "In our tests on 28 metals, its plasma frequencies missed the measured ones by 13% in the median and were mostly too high, most of all in the magnets Fe and FeSn, at 1.7 and 2.6 times the measured."}, "notes": ["BoltzTraP2 interpolated the bands from 450 irreducible k-points. The sums over the Fermi surface are at 300 K, without spin–orbit coupling. The plasma frequency is Drude's, unscreened. All electrons are taken to have one mean free path λ, which isn't calculated. Correlations that make electrons heavier are left out.", "These are the figures of the magnetic order that is given, and can change much with that order."], "caution": "The crystal's structure or ground state is in some doubt; see the notes after the results.", "values": {"plasma_frequency_eV": 3.31, "rms_fermi_velocity_1e5_m_per_s": 2.97, "resistivity_times_mean_free_path_1e-16_ohm_m2": 16.0, "lowest_plasma_frequency_eV": 3.17, "highest_plasma_frequency_eV": 3.56, "resistivity_times_mean_free_path_along_best_axis_1e-16_ohm_m2": 15.7, "resistivity_times_mean_free_path_along_worst_axis_1e-16_ohm_m2": 16.2}, "structure": {"cell": {"a": 2.937, "c": 6.171}, "sites": [["Mg", "1a", 0, 0, 0], ["V", "1b", 0, 0, 0.5], ["Ni", "2h", 0.5, 0.5, 0.2958]], "relaxed_in": "r²SCAN", "starting_structure": "a calculated one from the Alexandria database"}, "ground_state": {"method": "r²SCAN", "program": "dft", "energy_above_hull_meV_per_atom": 72, "magnetic_order": "antiferromagnetic"}, "notes_on_the_results": {"notes": ["The plasma frequency is 3.17 eV in the ab plane and 3.56 along c, with a root mean square of 3.31. On their own k-mesh, these sums have 0.63 states per eV and atom at the Fermi level.", "The resistivity times λ is 16.2 × 10⁻¹⁶ Ω m² in the ab plane and 15.7 along c, with a harmonic mean of 16.0.", "The remaining notes are on the crystal's structure and ground state.", "Only some starts reach its moments, and DFT often gives such a metal moments that the real one lacks, so this one's may not be real."]}, "run_times": {"this_property": ["r²SCAN single point with band energies, 5 runs (8 atoms, 2,016 k-points, spin-polarised): from 19 s to 29 s (both of those: bands at 320 k-points) on 16 vCPUs, summing to 1.9 min.", "BoltzTraP2, band interpolation and Boltzmann transport, 3 runs (8 atoms, 16 bands): from 6 s (75 irreducible k-points) to 13 s (450 irreducible k-points) on 4 vCPUs, summing to 25 s.", "Together these used 33 vCPU-minutes."]}}